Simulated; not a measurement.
{"step": "MoO(NH3)Cl3* → MoO(HCl)(NH2)Cl2*", "face": "β-Mo₂N(001)", "about": "Part of a network of reactions for the thermal atomic layer deposition of Mo2N on itself. The slab was cut from the crystal at rev-vdW-DF2's lattice (a = 4.244, c = 7.987 Å), and is 10.3 Å thick, with its lowest 67% of atoms held and Mo and N outermost. In rev-vdW-DF2 it had the lowest surface energy of 12 endings with the film's own formula, of 8 low-index faces that aren't polar, each in its smallest cell. In rev-vdW-DF2's tests of this slab with Cl, CO and an adatom, a finer k-mesh than the energies' moved an energy of adsorption by up to 0.03 eV (1.3%), a wider cell (where the site was the same) by 0.01 eV (0.4%), and more held layers by 0.01 eV (0.6%), where the percentages are of those energies' mean size. In rev-vdW-DF2 3.5% of the bulk crystal's phonon modes are imaginary, down to 125i cm⁻¹, so it may distort, though this slab didn't. By that functional's static energies this ending would take up more N wherever the film is stable, so a lone fragment here binds to a face that would probably be partly covered. Vibrations are taken on a rigid slab, so by the reduced mass the stretch of a bond to one of its N, other than H's, can be a quarter or more too low. The film is taken to be this form of the crystal, though it may grow in another, or be amorphous.", "method": "Plane-wave PAW DFT in our DFT code. rev-vdW-DF2 made the structures and vibrations, from starts that learned potentials proposed, and r²SCAN+rVV10, optB88-vdW and RPBE are single points on those structures. optB88-vdW is close kin to rev-vdW-DF2, so their agreement shows little, and RPBE has no dispersion, so it binds large fragments too weakly. A star marks what is adsorbed. Each fragment is alone in its cell on a clean face, where a film that grows is crowded and rough. Energies are electronic, with no zero-point energy unless they say so. The slab is Mo72N36, with its lowest 72 atoms held, in a cell of 1.08 nm² by 27.5 Å, with a dipole correction. Its k-mesh is 2×2 shifted for structures and 3×3 shifted for energies, which are extrapolated from a Gaussian smearing of 0.2 eV. Each energy had a search for lower electronic states. rev-vdW-DF2's also tested for a magnet, and the other methods have spin only where it found one. Wavenumbers are with the slab held still, so by the reduced mass the stretch of a bond to one of its atoms is too low, by up to about half where that atom is much the lighter. Reactants and products are each at their lowest found, and apart, from runs that aren't among those timed here. Atoms count as bonded within 1.22 times the sum of their covalent radii plus 0.1 Å, and hollows of different stacking aren't told apart.", "search": "The learned potential PET-MAD began 18 scans and 40 guesses with the bonds half made, and refined the lowest, which it also tried at 24 other places. Another learned potential climbed from 32 copies of the lowest tops. DFT tried 3 of the lowest paths, and a lower one may exist. Moves between sites and conformers are taken to be faster than the step. One calculator jumped between all these structures, which is the likely cause of any warning on its trajectory's energy.", "known_errors": ["Against 15 barriers of small molecules on Ru, Rh, Ir and NiAl, derived from measurements (three are those of functionals that match molecular beams, one of them RPBE), the mean absolute error was 0.41 eV (46% of the mean size) in rev-vdW-DF2, 0.50 (55%) in r²SCAN+rVV10, 0.35 (39%) in optB88-vdW and 0.16 (18%) in RPBE. On average rev-vdW-DF2 put the 7 from the gas 0.56 eV (77%) too low, the 5 splittings on the surface 0.29 eV (31%) too low and the 3 recombinations 0.28 eV (22%) too high. In rev-vdW-DF2, 29 differences between them of over 0.2 eV (0.87 on average) were 58% off, and 86% had the right sign. So rev-vdW-DF2 missed our pass mark (0.2 eV and 25%, with differences under 50% off and 85% right in sign). RPBE met it. Trends between faces are barely tested. No measured case had a halogen, a precursor or a large ligand, or was on Mo or a silicide.", "In all 26 whole reactions that were checked against tabulated enthalpies (of metal halides, carbonyls and RuO₄), all four methods put the way from the gaseous precursor to the film too far uphill, by a mean 1.6 to 1.9 eV a molecule (47% to 57% of the mean size). Their spread doesn't show this error, and how it's shared among the steps is unknown.", "A random 162 steps were searched again on PET-MAD alone, about three times as hard and from another seed. In rev-vdW-DF2 its top was over 0.1 eV lower (about 14% of a typical barrier) in 24, and that much higher in 11. Only 10 of the lower ones were converged saddles that lead to the products, and those were at most 0.5 eV lower.", "As a test of the program alone, VASP made r²SCAN+rVV10 single points on the same structures for 1099 steps of smaller fragments without spin. Its barriers differed from our DFT code's by a mean 0.004 eV (0.6% of their mean size), and by at most 0.03."], "outcome": "The top is a saddle that was converged on DFT's forces, with a negative curvature along its mode. DFT relaxations from its two sides gave the structures before and after it. Those could stop at 0.05 eV/Å, so either may be a shelf and no true minimum.", "top_above_the_reactants_eV": {"rev-vdW-DF2": 1.36, "r²SCAN+rVV10": 1.44, "optB88-vdW": 1.4, "RPBE": 1.37, "range": "0.08 eV, 6% of their mean size (0.08 eV without RPBE)"}, "reaction_energy_eV": {"rev-vdW-DF2": 1.05, "r²SCAN+rVV10": 1.16, "optB88-vdW": 1.07, "RPBE": 1.06, "range": "0.11 eV, 10% of their mean size (0.11 eV without RPBE)", "signs": "agree"}, "rates": {"about": "By transition-state theory, at kT/h over the highest in free energy of the top and the two sides, with no tunnelling, diffusion or count of equivalent paths. Where two fragments meet, a constant is per site, and is to be multiplied by both coverages. The adsorbate's atoms vibrate harmonically on a rigid slab, with imaginary modes and those under 50 cm⁻¹ raised to that, which understates the entropy of what is loosely bound.", "°C": [200, 300, 400], "forward": {"rev-vdW-DF2_zero_point_change_to_the_top_eV": -0.17, "rev-vdW-DF2_prefactor_over_the_top_at_300_°C_per_s": "1.3e+12", "log10_rate_constant_per_s": {"rev-vdW-DF2": [-0.5, 1.7, 3.3], "r²SCAN+rVV10": [-1.4, 0.9, 2.6], "optB88-vdW": [-1.0, 1.3, 2.9], "RPBE": [-0.7, 1.6, 3.1], "range": [0.9, 0.8, 0.7], "range_without_RPBE": [0.9, 0.8, 0.7]}}, "backward": {"rev-vdW-DF2_zero_point_change_to_the_top_eV": -0.04, "rev-vdW-DF2_prefactor_over_the_top_at_300_°C_per_s": "1.2e+12", "log10_rate_constant_per_s": {"rev-vdW-DF2": [9.2, 9.7, 10.1], "r²SCAN+rVV10": [9.5, 9.9, 10.3], "optB88-vdW": [8.9, 9.5, 9.9], "RPBE": [9.1, 9.6, 10.0], "range": [0.6, 0.4, 0.4], "range_without_RPBE": [0.6, 0.4, 0.4]}}}, "in_rev-vdW-DF2": {"apart": {"MoO(NH3)Cl3*": "Mo to 4 Mo; Cl to 1 Mo (×3); O to 1 Mo", "MoO(HCl)(NH2)Cl2*": "Mo to 4 Mo; Cl to 1 Mo (×2); N to 1 Mo; O to 1 Mo"}, "along_the_path": {"before": {"eV_against_the_top_on_the_structures_mesh": -0.35, "parting_N5–H7_Å": 1.06, "forming_Cl3–H7_Å": 2.05, "bonded": "Mo to 4 Mo; Cl to 1 Mo (×2); N to 1 Mo; O to 1 Mo"}, "top": {"eV_against_the_top_on_the_structures_mesh": 0.0, "parting_N5–H7_Å": 1.5, "forming_Cl3–H7_Å": 1.45, "bonded": "Mo to 4 Mo; Cl to 1 Mo (×2); N to 1 Mo; O to 1 Mo"}, "after": {"eV_against_the_top_on_the_structures_mesh": -0.16, "parting_N5–H7_Å": 3.04, "forming_Cl3–H7_Å": 1.29, "bonded": "Mo to 4 Mo; Cl to 1 Mo (×2); N to 1 Mo; O to 1 Mo"}}, "at_the_top": {"bonds_to_the_slab_Å": {"Mo1–Mo(s)": [2.79, 2.81, 2.81, 2.97], "Cl2–Mo(s)": [2.46], "Cl4–Mo(s)": [2.46], "N5–Mo(s)": [2.22], "O9–Mo(s)": [1.98]}, "own_bonds_Å": {"Mo1–Cl2": 2.49, "Mo1–Cl3": 2.67, "Mo1–Cl4": 2.44, "Mo1–N5": 2.21, "N5–H6": 1.03, "Cl3–H7": 1.45, "N5–H8": 1.03, "Mo1–O9": 1.85}, "bader_charge_e": -1.22, "bader_charges_e": {"Mo1": 1.32, "Cl2": -0.58, "Cl3": -0.43, "Cl4": -0.55, "N5": -1.18, "H6": 0.38, "H7": 0.37, "H8": 0.38, "O9": -0.91}, "work_function_eV": {"clean": 4.15, "with_it": 4.54}, "d_band_centre_of_the_bonded_atoms_when_clean_eV": -0.3, "largest_move_of_a_slab_atom_Å": 0.13, "wavenumbers_cm-1": "458i 69 74 99 121 125 151 176 185 213 222 236 272 279 299 431 445 530 650 651 683 712 1062 1436 1466 3312 3408", "structure_Å": "Mo1 0.00 0.00 1.73; Cl2 1.78 1.68 2.21; Cl3 0.19 -0.46 4.35; Cl4 -1.62 1.76 2.21; N5 1.60 -1.50 2.03; H6 2.57 -1.25 2.27; H7 1.03 -1.11 3.36; H8 1.43 -2.49 2.22; O9 -1.28 -1.34 1.73; Mo(s) -1.38 -1.41 -0.25; Mo(s) 1.59 1.54 -0.24; Mo(s) -1.34 1.52 -0.22; Mo(s) 1.53 -1.37 -0.19"}}, "run_times": ["a search for a fragment's poses with the learned potential PET-MAD (117 atoms): 1,193 s on 16 vCPUs (Intel Xeon).", "a search for a step's saddles with the learned potential PET-MAD (117 atoms): 4,281 s on 16 vCPUs (Intel Xeon).", "rev-vdW-DF2 search for a saddle and its ends in our DFT code, with the learned potential PET-MAD choosing the steps, 2 runs (117 atoms): 1,830 to 2,885 s each on 16 vCPUs (Intel Xeon).", "rev-vdW-DF2 relaxation of a slab in our DFT code (108 atoms): 56 s on 16 vCPUs (AMD EPYC).", "rev-vdW-DF2 single point on a slab in our DFT code, with a search for lower electronic states, 3 runs (108 to 117 atoms): 31 to 1,487 s each on 16 vCPUs (AMD EPYC, Intel Xeon).", "r²SCAN+rVV10 single point on a slab in our DFT code, with a search for lower electronic states, 2 runs (108 to 117 atoms): 227 to 797 s each on 16 vCPUs (AMD EPYC, Intel Xeon).", "optB88-vdW single point on a slab in our DFT code, with a search for lower electronic states, 2 runs (108 to 117 atoms): 95 to 155 s each on 16 vCPUs (Intel Xeon).", "RPBE single point on a slab in our DFT code, with a search for lower electronic states, 2 runs (108 to 117 atoms): 64 to 122 s each on 16 vCPUs (AMD EPYC, Intel Xeon).", "searches for saddles and their ends with a learned potential, and not DFT (117 atoms): 45 s on one shared H100.", "rev-vdW-DF2 force constants of an adsorbate by finite differences in our DFT code, 2 runs (117 atoms): 515 to 831 s each on 16 vCPUs (AMD EPYC)."]}